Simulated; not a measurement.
{"formula": "MgHg2CdS4", "space_group": "I-42m", "property": "Raman spectrum", "method": {"name": "harmonic modes at Γ, from force constants by displacements in r²SCAN+rVV10, and Born charges and Raman tensors by perturbation theory in r²SCAN, with Placzek's formula for a powder's areas at 532 nm and 300 K, off resonance", "program": "The DFT code, with our own scripts for the modes, their symmetries and their areas", "known_error": "In our tests on 40 insulators, half of 110 measured Raman lines were met within 1.4%, and nine in ten within 7%; the line of largest area was the one that is measured strongest in 8 of 10 crystals (whose spectra we took from memory), and no efficiency was set against a measured one."}, "notes": ["Strongest means of largest area. Widths aren't calculated, and a narrow line may stand taller.", "Only a few kinds of bond are examined in naming a mode's motion, so it may also stretch others.", "Stability away from Γ wasn't calculated.", "The values leave out spin–orbit coupling.", "The remaining notes are on the crystal's structure and ground state.", "Without spin–orbit coupling, a narrow gap in r²SCAN+rVV10 of a compound of Sb, Te, Hg or Tl can be too wide as well as too narrow."], "caution": "Some of these results are doubtful; see the notes after them.", "structure": {"cell": {"a": 5.839, "c": 11.551}, "sites": [["Mg", "2a", 0, 0, 0], ["Hg", "4d", 0, 0.5, 0.25], ["Cd", "2b", 0, 0, 0.5], ["S", "8i", 0.2431, 0.2431, 0.12]], "relaxed_in": "r²SCAN+rVV10", "starting_structure": "a calculated one from the Alexandria database"}, "values": {"lines_allowed_by_symmetry": 14, "strongest_line_cm-1": 55, "strongest_line_percent_of_area": 36, "strongest_line_efficiency_1e-9_per_cm_per_sr": 630, "total_efficiency_1e-9_per_cm_per_sr": 1700, "lines": [{"frequency_cm-1": 26, "symmetry": "B1", "area_percent_of_strongest": null, "kinetic_energy_and_motion": "Hg 95%"}, {"frequency_cm-1": 35, "symmetry": "E", "area_percent_of_strongest": null, "kinetic_energy_and_motion": "Cd 45%, Hg 33%, S 16%"}, {"frequency_cm-1": 55, "symmetry": "E", "area_percent_of_strongest": 100, "kinetic_energy_and_motion": "Hg 87%"}, {"frequency_cm-1": 78, "symmetry": "B2", "area_percent_of_strongest": 11, "kinetic_energy_and_motion": "Cd 67%"}, {"frequency_cm-1": 150, "symmetry": "B2", "area_percent_of_strongest": 58, "kinetic_energy_and_motion": "S 48%, Hg 31%, Mg 19%"}, {"frequency_cm-1": 162, "symmetry": "E", "area_percent_of_strongest": 71, "kinetic_energy_and_motion": "S 39%, Cd 29%, Mg 21%"}, {"frequency_cm-1": 225, "symmetry": "E", "area_percent_of_strongest": "<1", "kinetic_energy_and_motion": "S 84%"}, {"frequency_cm-1": 246, "symmetry": "B2", "area_percent_of_strongest": 2, "kinetic_energy_and_motion": "S 71%, Mg 16%; stretches Cd–S"}, {"frequency_cm-1": 270, "symmetry": "E", "area_percent_of_strongest": 3, "kinetic_energy_and_motion": "S 89%; stretches Cd–S"}, {"frequency_cm-1": 278, "symmetry": "A1", "area_percent_of_strongest": 6, "kinetic_energy_and_motion": "S 100%; stretches Cd–S"}, {"frequency_cm-1": 282, "symmetry": "B1", "area_percent_of_strongest": 1, "kinetic_energy_and_motion": "S 95%"}, {"frequency_cm-1": 285, "symmetry": "A1", "area_percent_of_strongest": 15, "kinetic_energy_and_motion": "S 100%"}, {"frequency_cm-1": 342, "symmetry": "E", "area_percent_of_strongest": 5, "kinetic_energy_and_motion": "Mg 56%, S 44%; stretches Mg–S"}, {"frequency_cm-1": 343, "symmetry": "B2", "area_percent_of_strongest": 3, "kinetic_energy_and_motion": "Mg 51%, S 49%; stretches Mg–S"}], "optical_modes_by_where_symmetry_allows_them": {"Raman": "2A1 + 2B1", "Raman and infrared": "4B2 + 6E", "neither Raman nor infrared": "A2"}, "mean_electronic_permittivity": 6.24}, "ground_state": {"method": "r²SCAN+rVV10", "program": "dft", "energy_above_hull_meV_per_atom": 42, "magnetic_order": "none"}, "notes_on_the_results": {"notes": ["Its lines under 50 cm⁻¹ aren't counted among the strongest, in the shares or in the efficiencies. They lie close to the laser's own line, and their areas go nearly as the inverse square of an unsure frequency. As calculated, and in percent of the strongest line above 50 cm⁻¹, those areas are under 1 at 26 and 412 at 35 cm⁻¹.", "The line at 162 cm⁻¹ is 71% as strong as the strongest, so the calculation's error could make them change places.", "With a least direct gap of only 1.12 eV in r²SCAN+rVV10, the Raman strengths are rough, and in our test a gap of 1.2 eV gave ZnO the wrong strongest line. They grow fast as a gap narrows, so any error in the gap shows in them, and a laser of 2.33 eV that is near the real gap, or above it, gives other strengths, by resonance.", "Polar modes are given at their transverse frequencies, with only the Raman area that is scattered within about 15 cm⁻¹ of those. Their longitudinal and oblique waves scatter at other frequencies, up to 365 cm⁻¹, and are left out of the lines, the total and the shares."]}, "run_times": {"this_property": ["r²SCAN+rVV10 finite-difference Γ-point phonons with their ground state (8 atoms, 147 k-points): 39 s on 16 vCPUs (AMD EPYC).", "r²SCAN DFPT permittivity and Born charges with their ground state (8 atoms, 147 k-points, further k-points of its own for the field's response): 43 s on 16 vCPUs (AMD EPYC).", "r²SCAN DFPT Raman tensors and χ⁽²⁾ with their ground state (8 atoms, 4×4×4 k-mesh, 8×8×8 k-mesh for the density and further k-points of its own for the field's response): 5.8 min on 16 vCPUs (AMD EPYC).", "Together these used 1.9 vCPU-hours."]}}